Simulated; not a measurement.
{"formula": "C16H20N2O8", "space_group": "P-1", "property": "effective masses", "method": {"name": "r²SCAN+rVV10 without spin–orbit coupling or phonons, as the bare bands' conductivity masses, averaged over each edge's carriers at 300 K", "program": "The DFT code and BoltzTraP2 26.3.1"}, "notes": ["A carrier's mass is the harmonic mean over directions.", "The distance to the next band is the least at one k-point, among the states within 0.1 eV of the edge.", "Values are capped at 50 mₑ. A heavier mass is only rough, and the interpolation's noise can make it far too light.", "Coordinates of k are in the reciprocal axes of the conventional cell.", "The remaining notes are on the crystal's structure and ground state.", "In a crystal of molecules, the gap in r²SCAN+rVV10 was typically 35 to 45% narrower than by G₀W₀ in our tests."], "caution": "Some of these results are doubtful; see the notes after them.", "structure": {"cell": {"a": 4.736, "b": 8.569, "c": 10.348, "alpha": 103.1, "beta": 101, "gamma": 102.34}, "sites": [["C", "2i", 0.0036, 0.1938, 0.3453], ["C", "2i", 0.0474, 0.9765, 0.6662], ["C", "2i", 0.206, 0.7486, 0.7331], ["C", "2i", 0.2801, 0.3021, 0.436], ["C", "2i", 0.3056, 0.0888, 0.7541], ["C", "2i", 0.3778, 0.353, 0.1015], ["C", "2i", 0.4633, 0.861, 0.8207], ["C", "2i", 0.4829, 0.9686, 0.1695], ["H", "2i", 0.1157, 0.9776, 0.3922], ["H", "2i", 0.1031, 0.9081, 0.0397], ["H", "2i", 0.1736, 0.5916, 0.3735], ["H", "2i", 0.1644, 0.6177, 0.7258], ["H", "2i", 0.1877, 0.287, 0.7311], ["H", "2i", 0.1881, 0.3642, 0.0301], ["H", "2i", 0.2643, 0.6855, 0.2694], ["H", "2i", 0.3966, 0.4274, 0.2048], ["H", "2i", 0.4305, 0.2426, 0.4882], ["H", "2i", 0.418, 0.608, 0.9306], ["O", "2i", 0.1098, 0.664, 0.3181], ["O", "2i", 0.2341, 0.8548, 0.087], ["O", "2i", 0.3207, 0.1802, 0.0969], ["O", "2i", 0.3696, 0.2552, 0.7715], ["N", "2i", 0.3597, 0.4618, 0.4562]], "relaxed_in": "r²SCAN+rVV10", "starting_structure": "a measured one from the Crystallography Open Database"}, "values": {"electron_mass_mₑ": 3.3, "electron_masses_by_direction_mₑ": {"at 27° from the normal to the bc plane": 1.5, "at 8° from [1−1−1]": 4.4, "at 11° from [01−1]": "over 50"}, "electron_density_of_states_mass_mₑ": 5.1, "effective_density_of_conduction_states_at_300_K_per_cm3": 2.9e+20, "conduction_bottom_at": "zone-boundary point k = (0, 0, 0.5)", "distance_to_the_next_conduction_band_eV": 1.02, "hole_mass_mₑ": 4.1, "hole_masses_by_direction_mₑ": {"at 25° from [111]": 1.5, "at 23° from [1−1−1]": 18, "at 11° from [01−1]": "over 50"}, "hole_density_of_states_mass_mₑ": 11, "effective_density_of_valence_states_at_300_K_per_cm3": 9.2e+20, "valence_top_at": "near k = (0.4, 0.13, 0.1)", "distance_to_the_next_valence_band_eV": 0.37}, "ground_state": {"method": "r²SCAN+rVV10", "program": "dft", "energy_above_hull_meV_per_atom": 235, "magnetic_order": "none"}, "notes_on_the_results": {"notes": ["Electrons, whose edge lies at the zone-boundary point k = (0, 0, 0.5): 1.46 mₑ at 27° from the normal to the bc plane, 4.40 at 8° from [1−1−1] and 150 at 11° from [01−1], with a harmonic mean of 3.27. Their density-of-states mass, with all bands and valleys, is 5.06 mₑ. At the edge's own wavevector, the next band lies 1.23 eV higher. Among the states within 0.1 eV of the edge, that vertical distance falls to about 1.02 eV.", "Holes, whose edge lies at a point near k = (0.4, 0.13, 0.1): 1.49 mₑ at 25° from [111], 17.5 at 23° from [1−1−1] and 130 at 11° from [01−1], with a harmonic mean of 4.08. Their density-of-states mass, with all bands and valleys, is 11.1 mₑ. At the edge's own wavevector, the next band lies 0.63 eV lower. Among the states within 0.1 eV of the edge, that vertical distance falls to about 0.37 eV.", "HSE06 puts the valence top at zone-boundary point k = (0.5, 0, 0), so the holes' masses may differ from these.", "The remaining notes are on the crystal's structure and ground state.", "Its volume ends 6% smaller than in the measured structure from which it began. The calculation leaves out thermal and zero-point expansion."], "on_the_method": {"known_error": "We have no test on crystals of molecules or on bands as narrow as its electrons' and holes', whose masses depend strongly on the functional, and whose real carriers often hop as small polarons."}}, "run_times": {"this_property": ["r²SCAN+rVV10 single point with band energies, 6 runs (46 atoms, 30 k-points): from 7 s (bands at 1 k-point) to 22 s (bands at 320 k-points) on 16 vCPUs (AMD EPYC), summing to 1.7 min.", "BoltzTraP2, band interpolation and Boltzmann transport (46 atoms, 3 bands, 615 irreducible k-points): 8 s on 4 vCPUs (AMD EPYC).", "Together these used 27 vCPU-minutes."]}}